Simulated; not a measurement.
{"formula": "V2MnCoIr2Al2", "space_group": "P-4m2", "property": "magnetic ground state among collinear orders", "method": {"name": "r²SCAN", "program": "dft", "known_error": "On metals of V to Ni other than oxides and halides in our tests, it told rightly whether a magnet has a net moment or is an antiferromagnet in 82 of 96, made strong magnets' net moments 14% too large on average, and gave moments to 13 of 22 that have no magnetic order. Its competing phases and elements may have used any of our builds. Put on one zero, their energies agreed within 0.13 meV per atom in nine of ten, but about one magnetic run in fifty ended in another state."}, "notes": ["The moments are spins alone, and a site's is that within a sphere whose radius is about 0.4 of its atom's shortest bond.", "A label such as Ir1 counts that element's sites, in the structure's order.", "The values with spin–orbit coupling rest on a further run, with no atom moved and the spins started along c. All the others leave it out.", "The polarisation is averaged over about 0.1 eV.", "Moments that are too large can reverse the polarisation's sign, as they do in iron.", "r²SCAN puts the magnetic metals Cr, Fe and Co too low in energy beside many of their compounds, so one that has been made can seem unstable, most of all where that element is among its competing phases.", "In our tests r²SCAN made most magnetic metals' net moments too large, a few by over half. A weak moment can be several times too large, and even a large one may not be real."], "caution": "Some of these results are doubtful; see the notes after them.", "values": {"magnetic_order": "ferrimagnetic", "kind_of_order_is_decided_in_this_method": false, "net_moment_μB_per_formula_unit": 0.42, "magnetisation_T": 0.046, "site_moments_μB": {"V": 0.95, "Mn": -2.96, "Co": 1.58, "Ir1": -0.17, "Ir2": 0.04}, "spin_polarisation_at_fermi_level_percent": 42, "with_spin_orbit": {"sizes_of_spin_moments_μB": {"V": 0.94, "Mn": 2.96, "Co": 1.58, "Ir": {"from": 0.04, "to": 0.18}}, "net_spin_moment_μB_per_formula_unit": 0.4}, "without_it_on_the_same_k_points": {"sizes_of_spin_moments_μB": {"V": 0.94, "Mn": 2.96, "Co": 1.58, "Ir": {"from": 0.05, "to": 0.18}}, "net_spin_moment_μB_per_formula_unit": 0.4}, "list_of_orders": [{"order": "the ground state's order (spins opposed in all of the Mn–V pairs at 2.53 Å, none of the V–V pairs at 4.12 Å, none at 4.17 Å, none of the Mn–Mn pairs at 4.17 Å and none of the Co–V pairs at 4.86 Å)", "energy_meV_per_magnetic_atom": 0}, {"order": "the ground state's order (spins opposed in all of the Mn–V pairs at 2.53 Å, none of the V–V pairs at 4.12 Å, none at 4.17 Å, none of the Mn–Mn pairs at 4.17 Å and none of the Co–V pairs at 4.86 Å) with other moments on V and Mn", "energy_meV_per_magnetic_atom": 13.5}, {"order": "spins opposed in all of the V–V pairs at 4.12 Å, none at 4.17 Å and all of the Co–V pairs at 4.86 Å (0.2 μB on V and no moment on Mn)", "energy_meV_per_magnetic_atom": 18.5}]}, "structure": {"cell": {"a": 4.208, "c": 5.967}, "sites": [["V", "2g", 0, 0.5, 0.2454], ["Mn", "1a", 0, 0, 0], ["Co", "1c", 0.5, 0.5, 0.5], ["Ir", "1b", 0.5, 0.5, 0], ["Ir", "1d", 0, 0, 0.5], ["Al", "2g", 0, 0.5, 0.739]], "relaxed_in": "r²SCAN", "starting_structure": "a calculated one from the Open Quantum Materials Database"}, "ground_state": {"method": "r²SCAN", "program": "dft", "energy_above_hull_meV_per_atom": 44}, "notes_on_the_results": {"notes": ["By their coarse meshes of k-points, the list's energies can be several meV off.", "The magnetic order is undecided, since the lowest states are too close to rank with confidence. One of them has a net moment of 2.0 μB per formula unit, and the values are for another. Spins are opposed in all of the Mn–V pairs at 2.56 Å and in none of the Co–V pairs at 2.60 Å.", "This is the lowest state found from 18 collinear starts. The list's distances and energies, per V or Mn or Co atom, are from rougher runs with fewer k-points, on the structure relaxed from parallel spins. With the two compared states relaxed and with the full k-points, this state lies 2.1 meV per V or Mn or Co atom below the state that parallel spins led to. Some spins of a parallel start turned over by themselves, so there is no relaxed parallel state to compare with. The list leaves out further states, from +13.5 up."]}}